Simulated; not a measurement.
{"formula": "Li2GeO3", "space_group": "Cmc2_1", "property": "the optical frequencies, with the atoms that move in each", "method": {"name": "lattice dynamics at Γ, starting from the crystal as relaxed in r²SCAN0", "program": "our DFT code", "run_in": "r²SCAN0", "as_run": ["Our DFT code calculated the vibrations at Γ by perturbation theory in r²SCAN0, for the relaxed crystal. The force constants come from a coarser k-mesh than usual, and are corrected by the change that r²SCAN shows between the two."], "in_general": "The harmonic frequencies at the zone centre of the primitive cell are calculated in the ground state's own method and magnetic order, for a metal or an insulator. They leave out the longitudinal shift, anharmonicity and the rest of the zone, so they can't show that a crystal is stable. Against 15 or more crystals' measurements, r²SCAN's and HSE06's highest frequency was typically 2 or 3% off, more if soft. Our DFT code gives the force constants, or VASP the forces on displaced atoms, from which our own scripts take them. The scripts impose the crystal's symmetry and the acoustic sum rule, and find the modes."}, "notes": ["Our DFT code calculated the vibrations at Γ by perturbation theory in r²SCAN0, for the relaxed crystal. The force constants come from a coarser k-mesh than usual, and are corrected by the change that r²SCAN shows between the two."], "structure": {"cell": {"a": 9.534, "b": 5.414, "c": 4.813}, "sites": [["Li", "8b", 0.1761, 0.1578, 0], ["Ge", "4a", 0, 0.3209, 0.4917], ["O", "4a", 0, 0.3673, 0.8613], ["O", "8b", 0.1527, 0.1815, 0.3979]], "relaxed_in": "r²SCAN0", "starting_structure": "a measured one from the Crystallography Open Database"}, "values": {"lowest_optical_vibration_at_Γ_in_cm⁻¹": 161, "highest_vibration_at_Γ_without_the_longitudinal_shift_in_cm⁻¹": 846}, "notes_on_the_results": {"notes": ["Optical vibrations at Γ in cm⁻¹, each with the element that has the largest share of its kinetic energy: 161 (62% Ge), 181 (52% Ge), 247 (87% O), 258 (85% O), 266 (71% Ge), 276 (36% O), 297 (53% O), 307 (63% O), 316 (76% O), 338 (52% Li), 352 (69% Li), 372 (65% Li), 373 (89% Li), 379 (63% O), 404 (73% O), 413 (63% O), 426 (72% O), 446 (74% Li), 462 (77% Li), 472 (84% Li), 510 (74% Li), 513 (75% Li), 517 (91% Li), 518 (75% Li), 519 (91% Li), 520 (75% O), 588 (80% O), 722 (93% O), 764 (88% O), 835 (98% O), 843 (79% O), 844 (79% O), 846 (92% O). In a polar crystal these are the transverse frequencies.", "Each element's frequency in cm⁻¹, if one of its atoms moved in every primitive cell, all in step, with the other atoms held, as a root mean square over sites and directions: Li 432, Ge 378 and O 538. The root mean square of all the frequencies at Γ, with the three acoustic ones as zero, is 480 cm⁻¹."]}, "run_times": {"this_calculation": ["Our DFT code, r²SCAN0 DFPT Γ-point phonons with their ground state (12 atoms, 36 k-points): 6.2 min on 16 vCPUs (AMD EPYC).", "Our DFT code, r²SCAN DFPT Γ-point phonons with their ground state (12 atoms, 36 k-points): 3.5 min on 4 vCPUs (AMD EPYC).", "Our DFT code, r²SCAN DFPT Γ-point phonons with their ground state (12 atoms, 96 k-points): 3.0 min on 16 vCPUs (Intel Xeon).", "Together these used 2.7 vCPU-hours."]}}